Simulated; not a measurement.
{"formula": "Ba2Zn5Al3", "space_group": "P-4m2", "property": "Bader charges", "method": {"name": "r²SCAN, with Bader's analysis of the density", "program": "our DFT code", "known_error": "In our tests on over 100 crystals, our DFT code's and VASP's mean charges of an element differed by 0.01 e in the median, and by about 0.3 e at most, in perchlorates, where our DFT code's match a calculation with all the electrons."}, "notes": ["Sites are numbered by element in the order of the structure's list, and are given only where an element's atoms differ by 0.05 e or more.", "A Bader charge is not an oxidation state: in a salt it's usually smaller, and in an alloy it also counts how the atoms share the space.", "Our own script averages the atoms' charges, and gives any maximum of the density on a bond between two like atoms of a non-metal or metalloid to those atoms.", "Electrons between the atoms, as in an electride, count as an atom's unless the density has a maximum there."], "structure": {"cell": {"a": 4.546, "c": 10.869}, "sites": [["Ba", "2g", 0, 0.5, 0.2427], ["Zn", "1a", 0, 0, 0], ["Zn", "1b", 0.5, 0.5, 0], ["Zn", "1c", 0.5, 0.5, 0.5], ["Zn", "2g", 0, 0.5, 0.8827], ["Al", "1d", 0, 0, 0.5], ["Al", "2g", 0, 0.5, 0.6342]], "relaxed_in": "r²SCAN", "starting_structure": "a calculated one from the Alexandria database"}, "values": {"mean_charges_e": {"Ba": 1.18, "Zn": -0.41, "Al": -0.1}, "charges_of_unlike_sites_e": {"Zn1": -0.23, "Zn2": -0.22, "Zn3": -0.64, "Zn4": -0.49}, "mean_basin_volumes_Å3": {"Ba": 26.6, "Zn": 21.2, "Al": 21.9}}, "ground_state": {"method": "r²SCAN", "program": "our DFT code", "energy_above_hull_meV_per_atom": 59, "magnetic_order": "none"}, "run_times": {"this_property": ["Our DFT code, r²SCAN single point with Bader charges (10 atoms, 384 k-points): 32 s on 4 vCPUs (AMD EPYC)."]}}